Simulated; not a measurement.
{"formula": "MgRhCu2", "space_group": "P4/mmm", "property": "optical response and colour of a metal", "method": {"name": "r²SCAN", "program": "dft", "known_error": "In our tests on 21 metals, its reflectance near 633 nm missed the measured one by 4 percentage points in the median, but by 19 to 28 in copper, TiN and AuAl₂, and in an earlier test by 38 in VN."}, "notes": ["The spectrum is that of independent particles, without local fields or spin–orbit coupling. The free electrons' damping isn't calculated, but taken as 0.1 eV. The transitions between bands are smeared by 0.1 eV, and their lifetimes, which would smooth peaks and dips, are left out.", "A reflectance is a flat surface's at normal incidence, and the colour is that of its mirror reflection in daylight. They and ε are means over polarisations. The film is free-standing and has that mean ε, and the sunlight is AM1.5G. The sphere is far smaller than the wavelength, and a value for a range is a mean over photon energy.", "r²SCAN puts the filled d bands of Cu too high, so any transitions from them begin too low, in a true metal by some tenths of an eV.", "The lowest plasmon is taken as the first energy at which ε₁ rises through zero with an ε₂ under 2, or under 5 if that zero is sharp."], "values": {"unscreened_plasma_energy_of_free_electrons_eV": 5.6, "least_unscreened_plasma_energy_over_polarisations_eV": 5.34, "polarisation_of_plasmon_and_onset": "none, as they are those of the mean ε", "lowest_plasmon_eV": null, "interband_onset_eV": null, "reflectance_percent": {"450 nm": 54, "550 nm": 59, "633 nm": 57, "650 nm": 57}, "permittivity_at_633_nm": {"ε1": -2.9, "ε2": 20}, "interband_ε2": {"0.5 eV": 27, "0.75 eV": 18, "1 eV": 20, "1.25 eV": 20, "1.5 eV": 20, "2 eV": 20, "3 eV": 11, "5 eV": 6.1}, "plasmonic_quality_−ε1/ε2_at_633_nm": 0.14, "colour_CIELAB": {"L*": 81, "a*": -2, "b*": 4, "C*": 4}, "sunlight_absorbed_by_an_opaque_piece_percent": 38, "daylight_through_a_10_nm_film_percent": 24, "width_of_hyperbolic_range_eV": 0.0, "absorption_of_a_small_sphere_in_water_um2_per_um3": {"400 to 700 nm": 18, "700 to 1350 nm": 6.0}, "mean_interband_ε2_from_800_to_2500_nm": 20}, "structure": {"cell": {"a": 3.702, "c": 3.861}, "sites": [["Mg", "1a", 0, 0, 0], ["Rh", "1c", 0.5, 0.5, 0], ["Cu", "2e", 0, 0.5, 0.5]], "relaxed_in": "r²SCAN", "starting_structure": "a calculated one from the Alexandria database"}, "ground_state": {"method": "r²SCAN", "program": "dft", "energy_above_hull_meV_per_atom": 46, "magnetic_order": "none"}, "notes_on_the_results": {"notes": ["The free electrons' plasma energy is 5.60 eV (5.7 across c and 5.3 along c). The mean ε₁ first rises through zero at 8.92 eV, but with an ε₂ of 2.3 that is too damped to count as a plasmon. With such a loss a zero counts only if its width is under a fifth of its energy, and this one's width is 5.60 eV. The mean ε has no plasmon up to 24 eV.", "Up to 8 eV, the mean ε₂ of the transitions between bands has a local peak of 8.2 at 4.5 eV. It is already over 1 at 0.3 eV, the lowest energy that is looked at, so no onset is given.", "At 633 nm, depending on the polarisation, it reflects 56% across c and 58% along c, a contrast of 2 points.", "Between 0.5 and 5 eV, a small sphere of it in water absorbs with its most prominent peak at 4.08 eV, where its cross-section for each volume is 66 μm² per μm³ and ε is −2.4 + 5.9i for the polarisation that absorbs most. By 5 eV that cross-section has risen further, to 82. The sphere's plasmon needs ε₁ near −3.5 and a small ε₂.", "From 1.10 eV to 1.92 eV, ε₁ is negative for one polarisation and positive for another, and that is the widest of several such stretches. But to count as hyperbolic it has to be larger in size than ε₂ in both, and no such range is 0.05 eV wide. Within that stretch it comes nearest at 1.43 eV, where ε is −9.7 + 22i across c and 7.8 + 21i along c."]}, "run_times": {"this_property": ["r²SCAN single point with independent-particle optics (4 atoms, 1,134 k-points, 567-point k-mesh for the optics, 57 bands, k·p interpolation between the k-points): 30 s on 4 vCPUs (AMD EPYC)."]}}